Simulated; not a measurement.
{"formula": "Al6Ge5", "space_group": "R-3c", "property": "thermal expansion", "method": {"name": "the quasi-harmonic approximation to first order (Grüneisen's relation), by finite displacements in r²SCAN", "program": "The DFT code for the forces and stresses, with our own scripts for the phonons and their sums", "known_error": "In our test of r²SCAN on 31 insulators without moments, mostly simple and all bonded in three dimensions, the mean coefficient near 300 K was typically 9% from the measured one, and nine in ten were within 20%, while the seven whose axes were compared, all uniaxial, were typically 1 × 10⁻⁶/K off along an axis and 4 at worst, which a crystal that expands more may exceed."}, "notes": ["The phonons are frozen waves at one special wavevector, in a supercell of 44 atoms, with the crystal pulled and pushed by up to 0.8%.", "The modes and the stiffness are kept as at 0 K, so above 300 K a real crystal's coefficient usually rises further than these do.", "The full quasi-harmonic approximation, which lets the crystal soften as it swells and here, as a simplification, takes each frequency as a straight line in the strain, tends to overshoot in insulators.", "The listed modes are at the volume of 0 K, and their Grüneisen parameters are for pressure from all sides. A single mode's is less sure than a group's, above all at a low frequency.", "Left out are defects, melting and other changes of phase, and any anharmonicity beyond the modes' shift with strain.", "A mean coefficient is over the directions, and at one temperature unless a range is named. The bulk moduli are Reuss's bound. Those at 0 and 300 K are the static lattice's at those temperatures' volumes, so they have only the softening that comes from swelling. The modes are grouped by frequency, and their Grüneisen parameters are weighted by heat capacity. Those, the thermal pressures and any compliances are at the volume of 0 K with zero-point motion, and the mean coefficient is the thermal pressure over three times the modulus there.", "Wavevectors q are in the reciprocal axes of the conventional cell."], "structure": {"cell": {"a": 11.456, "c": 11.665}, "sites": [["Al", "36f", 0.0763, 0.2388, 0.4091], ["Ge", "12c", 0, 0, 0.1435], ["Ge", "18e", 0.3498, 0, 0.25]], "relaxed_in": "r²SCAN", "starting_structure": "a calculated one from the Materials Project"}, "values": {"mean_linear_expansion_at_300_K_1e-6_per_K": 8.6, "expansion_by_axis_at_300_K_1e-6_per_K": {"a": 8.7, "b": 8.7, "c": 8.4}, "thermal_pressure_by_axis_at_300_K_MPa_per_K": {"a": 1.8, "b": 1.8, "c": 2.0}, "compliances_at_0_K_per_TPa": {"S11 + S12": 5.97, "S13": -1.09, "S33": 6.25}, "mean_linear_expansion_by_temperature_1e-6_per_K": {"100 K": 3.8, "200 K": 7.4, "300 K": 8.6, "400 K": 9.1, "500 K": 9.3, "700 K": 9.5, "1000 K": 9.6, "1300 K": 9.7}, "mean_linear_expansion_from_300_to_1000_K_1e-6_per_K": 9.4, "fully_quasi_harmonic_expansion_at_300_K_1e-6_per_K": 8.9, "mean_gruneisen_parameter_at_300_K": 1.0, "mean_frequency_by_third_of_the_modes_cm-1": {"lowest": 94, "middle": 200, "highest": 315}, "gruneisen_parameter_by_third_of_the_modes": {"lowest": 0.2, "middle": 1.4, "highest": 1.5}, "part_of_mean_expansion_by_third_of_the_modes_1e-6_per_K": {"lowest": 0.5, "middle": 4.2, "highest": 3.8}, "thermal_pressure_at_300_K_MPa_per_K": 1.9, "zero_point_swelling_percent_of_volume": 0.53, "volume_at_300_K_Å3_per_atom": 20.29, "density_at_300_K_g_per_cm3": 3.91, "static_bulk_modulus_GPa": 74, "bulk_modulus_at_0_K_GPa": 72, "bulk_modulus_at_300_K_GPa": 71, "heat_capacity_at_constant_pressure_at_300_K_J_per_K_mol_atoms": 22.9, "specific_heat_at_300_K_J_per_g_K": 0.48, "calculated_wavevectors": [{"at": "q = (1/2, 0, 1/2)", "modes_as_cm-1_and_gruneisen_parameter": [[57, -0.1], [57, -0.1], [66, 0.2], [66, 0.2], [80, -0.8], [80, -0.8], [84, -0.3], [84, -0.3], [89, -0.4], [89, -0.4], [96, -0.1], [96, -0.1], [100, 0.2], [100, 0.2], [103, 0.3], [103, 0.3], [114, 0.8], [114, 0.8], [124, 0.9], [124, 0.9], [125, 1.1], [125, 1.1], [142, 1.1], [142, 1.1], [153, 1.3], [153, 1.3], [171, 1.47], [171, 1.47], [182, 1.45], [182, 1.45], [184, 1.6], [184, 1.6], [201, 1.61], [201, 1.61], [208, 1.15], [208, 1.15], [227, 1.61], [227, 1.61], [237, 1.7], [237, 1.7], [240, 1.63], [240, 1.63], [254, 1.37], [254, 1.37], [260, 1.45], [260, 1.45], [271, 1.35], [271, 1.35], [300, 1.62], [300, 1.62], [309, 1.52], [309, 1.52], [316, 1.55], [316, 1.55], [322, 1.5], [322, 1.5], [326, 1.42], [326, 1.42], [336, 1.46], [336, 1.46], [340, 1.38], [340, 1.38], [343, 1.48], [343, 1.48], [345, 1.33], [345, 1.33]]}]}, "ground_state": {"method": "r²SCAN", "program": "dft", "energy_above_hull_meV_per_atom": 47, "magnetic_order": "none"}, "notes_on_the_results": {"notes": ["As a check, another set that samples the zone more coarsely (one special wavevector, in a supercell of 44 atoms) gives a mean coefficient of 8.3 × 10⁻⁶/K and a mean Grüneisen parameter of 0.97, both at 300 K. Along an axis the two sets' coefficients differ by up to 0.5 × 10⁻⁶/K. Both sets were chosen by the learned potentials PET-OMAD and PET-MAD, which give 8.1 and 9.0 × 10⁻⁶/K for the mean coefficient at 300 K, on structures that the potentials relaxed and DFT didn't.", "In the coarser set of wavevectors, the Grüneisen parameters of the groups of modes differ by up to 0.04, and their mean frequencies by up to 2%.", "Modes with a negative Grüneisen parameter cancel 5% of what the rest adds to the mean coefficient. In the coarser set that share is 8%.", "In DFT the crystal has no imaginary mode at the wavevectors that were calculated for these numbers, near the volume that zero-point motion gives it. It is stable throughout the zone in the learned potentials PET-OMAD, PET-MAD and PET-OMat, on structures that the potentials relaxed and DFT didn't.", "A separate calculation of its harmonic spectrum, by frozen waves, found no imaginary mode at its own wavevectors.", "The remaining notes are on the crystal's structure and ground state.", "At its size, the gap in r²SCAN is typically 20 to 40% too narrow, by our tests, and can be under half the real one."]}, "run_times": {"this_property": ["The learned potential PET-OMAD, relaxation, and quasi-harmonic phonons in supercells (22-atom unit cell): 3.2 min on 4 vCPUs (Intel Xeon).", "The learned potential PET-MAD, relaxation, and quasi-harmonic phonons in supercells (22-atom unit cell): 4.1 min on 4 vCPUs (AMD EPYC).", "The learned potential PET-OMat, relaxation, and quasi-harmonic phonons in supercells (22-atom unit cell): 2.7 min on 4 vCPUs (Intel Xeon).", "r²SCAN single point (22 atoms, 128 k-points): 9 s on 16 vCPUs (AMD EPYC).", "r²SCAN single point, 111 runs: from 7 s (22 atoms, 128 k-points) to 5.5 min (44 atoms, 64 k-points) on 16 vCPUs, summing to 2.5 h.", "Together these used 41 vCPU-hours."]}}